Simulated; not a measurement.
{"film": "amorphous HfO₂", "guest": "W", "method": "Plane-wave PAW DFT in our DFT code, at Γ, in fixed periodic cells with one added atom of the guest. Many starts were proposed by a learned potential, and r²SCAN found every structure here, with a cutoff of 330 eV, coarse grids and a held total spin. Energies are single points at those structures, with a free spin and the program's search for lower electronic states, in r²SCAN, r²SCAN+rVV10 and PBEsol at 570 eV, and in HSE06 and DD-PBE0 at 510 eV. (The cutoffs are smooth, and the program's warnings quote their upper ends, 10% higher.) Another method may prefer another site, spin or path than r²SCAN's. DD-PBE0 is PBE0 with 1/ε∞ of exact exchange, here 0.23. A full shell with a wide gap was tested for a magnetic state only in r²SCAN. There is no spin–orbit coupling, and no thermal or zero-point term. A cell's highest filled and lowest empty Kohn–Sham levels are given where they lie at the guest, shifted for its images, which can put them outside the gap.", "cells": "The film is modelled by 6 periodic cells, with no surface, which were chosen from 12 for a low energy and a wide gap. First the learned potential PET-MAD-S 1.6 quenched them from the melt at a median rate of about 70 K/ps, with springs to keep hot anions from pairing. r²SCAN, in an earlier build of our DFT code, then aged each by keeping whichever of over 100 local disturbances lowered it, and r²SCAN+rVV10 relaxed it to zero stress. This record uses 4 of them.", "check_against_measurements": "We found no measured energy of solution or charge level to check these against. Ten ions' bonds in silica, two silicate glasses and As₂Se₃ were a mean of 3.7% from those in X-ray absorption, and mostly too long, which missed our mark of 3%. The measured ions have compensating charges nearby, which these lack, and six are in a glass of another composition.", "known_errors": "Cells scatter by a median 0.14 eV, and in 10 trials another seed's first search moved the stablest energy by a mean of 0.15 eV (each about 6% of a typical one), and at worst by 0.65 eV. In cells four times as large, 9 energies at charge +1 moved by a mean of 0.02 eV (about 1%), 16 at +2 by 0.10 eV (2%), and 10 at higher charges by 0.25 eV (5%), and at worst by 0.53 eV. About a tenth of charged sites have a potential that is centred away from the guest, and can be further off. VASP's r²SCAN, at the same structures, differed from 21 energies of solution by a mean of 0.04 eV (1.5%). A search twice as hard found a site over 0.1 eV lower for 16 of 81 charges, and ended that much higher for 3. Real films have rarer and deeper sites, and other defects, than a few small cells do, and their density may differ.", "film_alone": {"atoms_in_a_cell": {"Hf": 36, "O": 72}, "density_g_per_cm3": 9.71, "r²SCAN_permittivity_at_Γ_as_a_median_of_three_cells": {"static": 19.0, "optical": 4.43}, "gap_at_Γ_eV": {"r²SCAN": 4.46, "r²SCAN+rVV10": 4.43, "PBEsol": 3.91, "HSE06": 5.57, "DD-PBE0": 6.14}}, "definitions": "An energy of solution is that of moving one atom from its own crystal (bcc W, relaxed in each semilocal method on a dense mesh), or from the vacuum, to the lowest site found in a cell. Any electrons go to or from the middle of that method's gap. A real contact sets another Fermi level, and each eV higher adds the charge × 1 eV, so a negative energy needn't mean that the metal dissolves. A charge is the whole cell's, and needn't be the guest's oxidation state. Its images are corrected by Kumagai and Oba's scheme. Charges from 0 to +6 were tried. A learned potential relaxed over 100 starts in a cell, in its voids and its bonds, and at each charge r²SCAN relaxed the lowest few and some others. In cell 3 r²SCAN also started from low sites found there for Ag, Sn and Mo. In cell 4 r²SCAN also started from low sites found there for Nb and In. The guest replaces no atom, so a slow reaction with the film could end lower. A charge has values only if r²SCAN leaves no loose electron, hole or spin in the film in at least half of the cells, though the film's own bonds may take up or give a pair of electrons. A level under 0 or over the gap lies in a band. Two of the film's atoms count as bonded up to 0.33 Å over their covalent radii's sum, unless both are Si, Ge, B or P and they share two or more N, O or C neighbours. A bond is listed as broken or made only if their distance also changes by over 0.5 Å, and a metal's contacts with metals, Si or Ge aren't listed.", "references'_moments_μB": {"the_free_atom": 6.0}, "methods_agree_on": {"the_sign_from_its_crystal": true, "the_sign_from_the_free_atom": true}, "doubts": ["Some of these results are doubtful; see the notes after them."], "notes_on_the_results": {"doubts": ["At charge 0 in cell 2, the film ends 0.18 eV lower in r²SCAN once the guest is taken out again, and that gain isn't counted.", "At charge +1 in cell 2, in PBEsol, much of the spin lies in the film, away from the guest.", "At charge +1 in cell 2, the charge may only just stay at the guest, as it didn't in the search's first look, which can have been at another site.", "At charge +1 in cell 2, the film ends 0.18 eV lower in r²SCAN once the guest is taken out again, and that gain isn't counted.", "At charge +2, the cells' sites rank quite differently in PBEsol than in r²SCAN, so the mean there is probably too high, and its levels unsure.", "At charge +3, the cells' sites rank quite differently in PBEsol than in r²SCAN, so the mean there is probably too high, and its levels unsure.", "At charge +4 in cell 2, the program questions the state or energy in HSE06 and DD-PBE0 (unconfirmed_nonmagnetic_state).", "At charge +4, the cells' sites rank quite differently in PBEsol than in r²SCAN, so the mean there is probably too high, and its levels unsure.", "At charge +5, the cells' sites rank quite differently in PBEsol than in r²SCAN, so the mean there is probably too high, and its levels unsure.", "At charge +6, the cells' sites rank quite differently in PBEsol than in r²SCAN, so the mean there is probably too high, and its levels unsure."]}, "run_times": ["the guest's starting places, by geometry alone, 4 runs: 6 to 21 s each on 4 vCPUs (Intel Xeon).", "relaxations with a learned potential, and not DFT, 56 runs (109 atoms): 4 to 48 s each on one shared H100.", "relaxations at each charge, in r²SCAN at the searches' cutoff, in our DFT code, 4 runs (109 atoms): 338 to 389 s each on one H100.", "relaxations at each charge, in r²SCAN at the searches' cutoff, in our DFT code, 18 runs (109 atoms): 330 to 4,840 s each on 4 vCPUs (AMD EPYC 9755).", "single points in r²SCAN, then r²SCAN+rVV10, then PBEsol, with the search for lower states, in our DFT code, 32 runs (108 to 109 atoms): 116 to 981 s each on 8 vCPUs (AMD EPYC, AMD EPYC 9755).", "single points in HSE06, then DD-PBE0, with the search for lower states, in our DFT code, 4 runs (108 atoms): 16 to 25 s each on one H200.", "relaxations of the film with the guest taken out, in r²SCAN at the searches' cutoff, in our DFT code, 10 runs (108 atoms): 266 to 1,690 s each on 4 vCPUs (AMD EPYC 9755).", "single points in r²SCAN, with the search for lower states, in our DFT code, 11 runs (108 atoms): 116 to 766 s each on 8 vCPUs (AMD EPYC 9755).", "single points in HSE06, then DD-PBE0, with the search for lower states, in our DFT code, 28 runs (109 atoms): 17 to 77 s each on one H100.", "the free atom in r²SCAN, in our DFT code (1 atoms): 44 s on 8 vCPUs (AMD EPYC).", "the free atom in r²SCAN+rVV10, in our DFT code (1 atoms): 45 s on 8 vCPUs (AMD EPYC).", "the free atom in PBEsol, in our DFT code (1 atoms): 18 s on 8 vCPUs (AMD EPYC).", "the free atom in HSE06, in our DFT code (1 atoms): 46 s on 8 vCPUs (AMD EPYC).", "the free atom in DD-PBE0, in our DFT code (1 atoms): 110 s on 8 vCPUs (AMD EPYC).", "the guest's own crystal, relaxed in r²SCAN, in our DFT code (1 atoms): 10 s on 8 vCPUs (AMD EPYC).", "the guest's own crystal, relaxed in r²SCAN+rVV10, in our DFT code (1 atoms): 9 s on 8 vCPUs (AMD EPYC).", "the guest's own crystal, relaxed in PBEsol, in our DFT code (1 atoms): 8 s on 8 vCPUs (AMD EPYC)."]}